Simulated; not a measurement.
{"formula": "CoHPO4·H2O", "space_group": "R-3", "property": "band gap", "method": {"name": "HSE06, without phonons or spin–orbit coupling", "program": "dft", "known_error": "In our tests on 44 magnetic insulators of 3d metals, HSE06 missed the measured gap, mostly an edge of absorption, by 0.7 eV on average, and was usually too wide."}, "notes": ["HSE06's band edges were sought on its k-mesh, at points where the ground state's bands lie at or near their edges, and where its own levels pointed to a narrower gap. So a place that symmetry doesn't fix is usually taken from those bands, and is only rough.", "Excitations within a partly filled d shell can absorb light far below this gap.", "Coordinates of k are in the reciprocal axes of the conventional cell.", "The remaining notes are on the crystal's structure and ground state.", "r²SCAN+U can choose the wrong magnetic order, or give one to a crystal that really has none."], "caution": "The crystal's structure or ground state is in some doubt; see the notes after the results.", "values": {"band_gap_eV": 4.85, "gap_type": "direct", "valence_top_at": "near k = (0.17, 0.42, 0.14)", "conduction_bottom_at": "near k = (0.17, 0.42, 0.14)", "least_direct_gap_eV": 4.85, "sizes_of_the_largest_moments_within_atomic_spheres_μB": {"Co": 2.65}}, "structure": {"cell": {"a": 15.901, "c": 7.727}, "sites": [["Co", "18f", 0.0127, 0.2714, 0.188], ["H", "18f", 0.041, 0.8676, 0.3424], ["H", "18f", 0.0423, 0.8863, 1.006], ["H", "18f", 0.0374, 0.9038, 0.8131], ["P", "18f", 0.0682, 0.4937, 0.2449], ["O", "18f", 0.0001, 0.8576, 0.9056], ["O", "18f", 0.0043, 0.3861, 0.2911], ["O", "18f", 0.0246, 0.5543, 0.3092], ["O", "18f", 0.0308, 0.1646, 0.6803], ["O", "18f", 0.0837, 0.2416, 0.3856]], "relaxed_in": "r²SCAN+U (U = 2.3 eV on Co)", "starting_structure": "a measured one from the Crystallography Open Database"}, "ground_state": {"method": "r²SCAN+U", "program": "dft", "energy_above_hull_meV_per_atom": 0, "band_gap_eV": 3.73, "magnetic_order": "ferrimagnetic", "kind_of_order_is_decided_in_this_method": false}, "notes_on_the_results": {"notes": ["Both edges belong to the minority spin.", "The conduction bands are as low at Γ, to within 0.01 eV.", "The remaining notes are on the crystal's structure and ground state.", "The magnetic order is undecided, since the lowest states are too close to rank with confidence.", "The gap depends on the order: in r²SCAN+U and on the same k-points, another state, with opposed spins and no net moment, has a gap that is 0.09 eV wider."]}, "run_times": {"this_property": ["HSE06 single point with band energies (60 atoms, 3×3×3 k-mesh, bands at 10 k-points, spin-polarised): 3.4 min on 32 vCPUs (AMD EPYC)."]}}